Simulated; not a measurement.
{"material": "amorphous Nd₂Zr₂O₇ on 4H-SiC", "family": "amorphous insulators on GaN and silicon carbide", "design": {"channel": "4H-SiC", "host": "Nd", "guest": "Zr", "share": 0.5, "nitrogen": 0}, "what": "one cell of amorphous Nd₂Zr₂O₇", "formula": "Nd18Zr18O63", "method": "Quenched from the melt with the learned potential PET-MAD, which also gave the vibrations, and relaxed with its cell in r²SCAN (our DFT code). The gap with vibrations is from one snapshot, so its difference from the gap at rest is noisy. A gap is at Γ. It passes over one filled level for every 20 anions, and up to as many empty ones that are spread over fewer than ten atoms. The optical permittivity is from r²SCAN in VASP.", "check_against_measurements": {"summary": "Barriers for holes were compared with 18 photoemission values from three groups, mostly of simple oxides on GaN. A change of insulator within one group's values was 0.63 eV off, against 1.03 eV for predicting no change, but among the metal oxides alone it was hardly better than predicting no change. Barriers for electrons failed the same check (1.6 eV off, no better than no change), and oxynitrides, the interface's own dipole and the other properties are unchecked.", "properties": {"barrier for holes": {"bar": "missed, with an error in a change of 0.63 eV, where 0.5 was allowed and predicting no change gives 1.03", "least_change_taken_as_resolved": "0.65 eV"}}, "failed": {"barrier for electrons": "an error in a change of 1.63 eV, against a bar of 0.50 and 1.60 for predicting no change"}}, "known_limit": "Against 12 measured cases on GaN and SiC, ten of this method's conduction edges were within about 0.8 eV, as often high as low. MgO's was about 3 eV too low, and that of an oxide of Al and Ti 1.5 eV too high. So a change in the barrier for electrons between insulators was no better than predicting none. Where our DFT code holds a lanthanide's 4f shell in the core, it uses pslibrary's PAW files with an added f projector. That projector was set by agreement with VASP, so a repeat in VASP isn't wholly independent.", "caveats": ["The learned potential treated Nd as La. DFT has Nd with its 4f shell in the core, so the edges leave out any 4f levels.", "By our own rule, a cell is partly crystallised if its cations' strongest Bragg peak is over half a perfect crystal's. Glassy ones have 0.15 to 0.4 of it, and some lie between.", "The hybrid's gaps of these glasses can miss those of real films by about 2 eV either way. Silica's is 9.9 eV against a measured 8.9 (Afanas'ev and Stesmans, 2000), and MgO's barriers on GaN are 2.3 eV for holes and 0.1 for electrons, against a measured 1.2 and 2.8 (Supardan and colleagues, 2019)."], "quench_ps": 13.8, "partly_crystallised": false, "density_g_cm3": 5.835, "optical_permittivity_zz": 4.1, "gap_ev": {"r2scan": 4.243, "hse06": 5.273, "dielectric_dependent_pbe0": 5.97, "dielectric_dependent_pbe0_with_vibrations": 5.595}, "cations": {"Nd": {"anions_around": 7.056, "median_bond_angstrom": 2.443}, "Zr": {"anions_around": 5.722, "median_bond_angstrom": 2.09}}, "largest_force_left_ev_angstrom": 0.039, "structure_from_learned_potential": {"lattice_angstrom": [[11.588, 0.0, 0.0], [0.0, 11.588, 0.0], [0.0, 0.0, 11.588]], "sites_fractional": [["O", 0.8767, 0.9837, 0.3007], ["Nd", 0.0427, 0.0023, 0.4126], ["Nd", 0.5253, 0.7098, 0.2387], ["Nd", 0.9413, 0.3711, 0.4817], ["O", 0.9545, 0.7968, 0.4519], ["O", 0.6304, 0.0274, 0.5472], ["O", 0.901, 0.6757, 0.2003], ["Nd", 0.3139, 0.5884, 0.9822], ["Nd", 0.7442, 0.887, 0.4214], ["Zr", 0.5446, 0.3737, 0.8412], ["O", 0.5389, 0.445, 0.6658], ["O", 0.4297, 0.1854, 0.2199], ["Nd", 0.3274, 0.1864, 0.9658], ["Zr", 0.1628, 0.2078, 0.2503], ["O", 0.2412, 0.1155, 0.3737], ["O", 0.3712, 0.8759, 0.6007], ["O", 0.0344, 0.549, 0.4944], ["O", 0.1123, 0.6379, 0.2871], ["Zr", 0.2459, 0.9904, 0.6625], ["O", 0.3026, 0.9772, 0.059], ["Zr", 0.7014, 0.617, 0.5734], ["Nd", 0.8256, 0.8838, 0.1197], ["O", 0.9307, 0.3158, 0.0721], ["O", 0.9594, 0.5527, 1.0], ["O", 0.7743, 0.2385, 0.4965], ["Zr", 0.9452, 0.6384, 0.3737], ["O", 0.1425, 0.2281, 0.8889], ["Zr", 0.4257, 0.7554, 0.7024], ["O", 0.3858, 0.5197, 0.1695], ["Nd", 0.8176, 0.2257, 0.9186], ["O", 0.6476, 0.24, 0.703], ["O", 0.8894, 0.4694, 0.3217], ["Zr", 0.9601, 0.8149, 0.6348], ["O", 0.7712, 0.784, 0.6206], ["O", 0.987, 0.6579, 0.7022], ["O", 0.9662, 0.3605, 0.8423], ["O", 0.4917, 0.5421, 0.8844], ["Nd", 0.8251, 0.1764, 0.2579], ["O", 0.0928, 0.0654, 0.1793], ["O", 0.7016, 0.6515, 0.79], ["O", 0.3663, 0.0934, 0.5885], ["O", 0.5071, 0.2988, 0.0005], ["Zr", 0.4349, 0.531, 0.5383], ["O", 0.6476, 0.5933, 0.0929], ["O", 0.1991, 0.2881, 0.0968], ["O", 0.6429, 0.072, 0.293], ["Nd", 0.1546, 0.5384, 0.6742], ["O", 0.2343, 0.3611, 0.3363], ["O", 0.3136, 0.6501, 0.6138], ["Nd", 0.583, 0.1229, 0.105], ["O", 0.6781, 0.8214, 0.2411], ["O", 0.3117, 0.9999, 0.8178], ["Zr", 0.0508, 0.6628, 0.111], ["O", 0.7817, 0.4656, 0.6075], ["O", 0.7238, 0.8041, 0.96], ["O", 0.0917, 0.3482, 0.6231], ["O", 0.8855, 0.9921, 0.5554], ["O", 0.3239, 0.7552, 0.8446], ["O", 0.7847, 0.0902, 0.0722], ["Nd", 0.2701, 0.2565, 0.5247], ["O", 0.4988, 0.0339, 0.9445], ["O", 0.1347, 0.1195, 0.631], ["O", 0.9058, 0.8728, 0.7877], ["O", 0.8984, 0.1674, 0.7379], ["O", 0.5919, 0.4932, 0.4515], ["Zr", 0.7736, 0.1046, 0.6222], ["Zr", 0.607, 0.667, 0.9475], ["Zr", 0.0805, 0.3809, 0.9913], ["Zr", 0.1645, 0.9097, 0.1418], ["O", 0.5393, 0.8403, 0.8075], ["Nd", 0.8086, 0.4776, 0.1418], ["Zr", 0.3989, 0.8898, 0.9443], ["O", 0.4308, 0.8518, 0.3463], ["Nd", 0.2713, 0.775, 0.4375], ["O", 0.7679, 0.6627, 0.4259], ["Nd", 0.865, 0.5337, 0.8146], ["O", 0.4766, 0.7552, 0.0358], ["Nd", 0.4704, 0.0587, 0.3927], ["O", 0.1281, 0.8767, 0.5918], ["O", 0.1529, 0.509, 0.1069], ["Nd", 0.5143, 0.0777, 0.7336], ["O", 0.309, 0.4322, 0.5885], ["O", 0.716, 0.3973, 0.8925], ["O", 0.2176, 0.7376, 0.0889], ["O", 0.3573, 0.5931, 0.384], ["O", 0.4229, 0.2511, 0.7963], ["O", 0.164, 0.8779, 0.3085], ["Zr", 0.2407, 0.5151, 0.2654], ["O", 0.0163, 0.2179, 0.3515], ["O", 0.179, 0.4812, 0.8738], ["O", 0.4987, 0.2764, 0.4597], ["Zr", 0.7371, 0.8491, 0.7903], ["Zr", 0.6338, 0.341, 0.5542], ["Nd", 0.5016, 0.3614, 0.2576], ["O", 0.0193, 0.8372, 0.076], ["O", 0.5363, 0.6769, 0.5877], ["O", 0.6827, 0.3126, 0.1944], ["O", 0.7113, 0.0208, 0.7721], ["Zr", 0.0554, 0.2328, 0.7439]]}, "structure_after_r2scan": {"lattice_angstrom": [[11.596, -0.075, -0.43], [-0.075, 11.416, 0.255], [-0.43, 0.255, 11.3]], "sites_fractional": [["O", 0.8695, 0.9852, 0.3077], ["Nd", 0.0339, 0.0054, 0.4223], ["Nd", 0.5296, 0.699, 0.2608], ["Nd", 0.9335, 0.3792, 0.4721], ["O", 0.9247, 0.7778, 0.4518], ["O", 0.6235, 0.0187, 0.5455], ["O", 0.9107, 0.6875, 0.1688], ["Nd", 0.3454, 0.5658, 0.9882], ["Nd", 0.7246, 0.9002, 0.4112], ["Zr", 0.5486, 0.3889, 0.8483], ["O", 0.5479, 0.4351, 0.6667], ["O", 0.4637, 0.1681, 0.1653], ["Nd", 0.3468, 0.1845, 0.9836], ["Zr", 0.116, 0.2225, 0.2272], ["O", 0.2257, 0.1279, 0.3444], ["O", 0.3762, 0.8753, 0.6384], ["O", 0.0533, 0.552, 0.4797], ["O", 0.1185, 0.648, 0.2622], ["Zr", 0.2386, 0.982, 0.6707], ["O", 0.2933, 0.0, 0.0868], ["Zr", 0.6864, 0.6145, 0.5438], ["Nd", 0.8555, 0.8972, 0.13], ["O", 0.9681, 0.3018, 0.0893], ["O", 0.9743, 0.5455, 0.9842], ["O", 0.7759, 0.2386, 0.4866], ["Zr", 0.9684, 0.6473, 0.3521], ["O", 0.1572, 0.23, 0.8875], ["Zr", 0.439, 0.728, 0.7314], ["O", 0.398, 0.5238, 0.1921], ["Nd", 0.8315, 0.2234, 0.9345], ["O", 0.6488, 0.2185, 0.6782], ["O", 0.875, 0.5012, 0.3168], ["Zr", 0.9624, 0.7985, 0.6357], ["O", 0.7801, 0.731, 0.6541], ["O", 0.0068, 0.6412, 0.7074], ["O", 0.9714, 0.3593, 0.8367], ["O", 0.5072, 0.5873, 0.8616], ["Nd", 0.803, 0.1791, 0.2642], ["O", 0.0514, 0.062, 0.1761], ["O", 0.7589, 0.6568, 0.8976], ["O", 0.3546, 0.1005, 0.5964], ["O", 0.4528, 0.3866, 0.9957], ["Zr", 0.428, 0.5238, 0.539], ["O", 0.6331, 0.5923, 0.1155], ["O", 0.2118, 0.2925, 0.1007], ["O", 0.6419, 0.0683, 0.3033], ["Nd", 0.1629, 0.5261, 0.6687], ["O", 0.1881, 0.3702, 0.3319], ["O", 0.3177, 0.6396, 0.6181], ["Nd", 0.5864, 0.0023, 0.1079], ["O", 0.6704, 0.8467, 0.2132], ["O", 0.2461, 0.9853, 0.8398], ["Zr", 0.062, 0.6749, 0.0811], ["O", 0.7827, 0.4648, 0.5886], ["O", 0.7164, 0.8569, 0.9814], ["O", 0.0825, 0.3412, 0.6178], ["O", 0.8769, 0.9767, 0.559], ["O", 0.3211, 0.7389, 0.8541], ["O", 0.7671, 0.0903, 0.0767], ["Nd", 0.2348, 0.2481, 0.5096], ["O", 0.4634, 0.0026, 0.9342], ["O", 0.1182, 0.1105, 0.6189], ["O", 0.9278, 0.8624, 0.7899], ["O", 0.896, 0.1563, 0.755], ["O", 0.5735, 0.4976, 0.4422], ["Zr", 0.7714, 0.0962, 0.6235], ["Zr", 0.6132, 0.7033, 0.9742], ["Zr", 0.0971, 0.3881, 0.9795], ["Zr", 0.1596, 0.9279, 0.16], ["O", 0.5754, 0.8142, 0.7998], ["Nd", 0.8101, 0.5008, 0.1155], ["Zr", 0.3376, 0.8753, 0.9679], ["O", 0.4465, 0.8665, 0.3525], ["Nd", 0.298, 0.7915, 0.4542], ["O", 0.6942, 0.6977, 0.396], ["Nd", 0.8637, 0.534, 0.7953], ["O", 0.4757, 0.777, 0.0566], ["Nd", 0.4668, 0.0775, 0.3816], ["O", 0.1248, 0.8676, 0.5861], ["O", 0.1745, 0.5253, 0.0926], ["Nd", 0.5214, 0.0562, 0.7372], ["O", 0.3116, 0.4108, 0.5867], ["O", 0.7192, 0.3881, 0.904], ["O", 0.2293, 0.7688, 0.0764], ["O", 0.3491, 0.6128, 0.3873], ["O", 0.4804, 0.2303, 0.8348], ["O", 0.1546, 0.878, 0.3302], ["Zr", 0.2431, 0.5202, 0.2658], ["O", 0.9947, 0.218, 0.3634], ["O", 0.2053, 0.4754, 0.8682], ["O", 0.5093, 0.2737, 0.424], ["Zr", 0.7609, 0.8399, 0.8088], ["Zr", 0.6349, 0.3334, 0.5407], ["Nd", 0.5202, 0.3554, 0.205], ["O", 0.0289, 0.8514, 0.0591], ["O", 0.5331, 0.6688, 0.5929], ["O", 0.7082, 0.3403, 0.1819], ["O", 0.7193, 0.0094, 0.7765], ["Zr", 0.0541, 0.2195, 0.7458]]}, "run_times": ["r²SCAN and HSE06 on the channel's crystal in our DFT code (8 atoms): 8 s on 16 vCPUs (Intel Xeon).", "melt, quench and vibrations of the glass with PET-MAD, 6 runs (99 atoms): 1,212 to 2,314 s each on 4 vCPUs (AMD EPYC, Intel Xeon).", "r²SCAN relaxation of the glass in our DFT code, 6 runs (99 atoms): 131 to 801 s each on 16 vCPUs (AMD EPYC, Intel Xeon).", "levels of the glass in our DFT code, once with HSE06 and twice with dielectric-dependent PBE0, 6 runs (99 atoms): 216 to 398 s each on 16 vCPUs (AMD EPYC).", "melt and quench of the insulator on the channel with PET-MAD, 10 runs (268 atoms): 650 to 2,106 s each on 16 vCPUs (AMD EPYC, Intel Xeon).", "r²SCAN relaxation of the stack in our DFT code, 10 runs (364 atoms): 235 to 566 s each on 16 vCPUs (AMD EPYC, Intel Xeon)."]}